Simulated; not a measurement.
{"series": "the step X–H + H in a bond of the channel → bare X + H₂, in a cell of charge −1 (X is the site's own atom), at the dangling bonds in a stack of SiO₂ on Si(001) (model 3)", "what_changes": "the site", "about": "These values are gathered from the members' own records, and the series may have further members that aren't given here. A pair of members is compared in the methods that have both. The methods disagree on it if two put it in opposite orders, each by more than any stated margin, and it's otherwise too close to tell if one is within that margin. Signs are counted likewise. A percentage is null where the mean size is within the margin. Agreement between methods doesn't show that they're right.", "quantities": [{"quantity": "the barrier from the start, in eV", "methods_and_checks": ["Plane-wave PAW DFT, with waves that fade out about a cutoff of 510 eV and end at 561, the one k-point (¼, ¼, ¼) and 0.01 eV of Gaussian smearing. A learned potential proposed each route, and r²SCAN and HSE06 each relaxed its ends and its elastic band, unless a member's note says otherwise. The other hybrids are single points on HSE06's path, and the other functionals on r²SCAN's. Each member has its own lowest route, so the partner atoms can differ, as well as what the series changes. A route has a start and an end. Each is this route's own local minimum, with the reactants or the products side by side, and their lowest form can lie well under it. A site alone was relaxed once from the clean stack's structure, with no search for lower forms. Against 10 measured activation energies of H₂'s reaction with dangling bonds and of the H's loss, with zero-point terms, HSE06 was 0.35 eV off on average (16% of their size). That missed our marks, but beat predicting no change between like cases. The others' mean misses were: HISS 0.36 eV (17%), r²SCAN 0.39 eV (18%). At the Si and Ge of a channel, its barriers counted from H₂ in the gas were on average 0.33 eV too low (21%), and its energies to free an H atom 0.48 eV too high (18%). Some of the measured barriers count from H₂ dissolved in the oxide, which could move that first error by 0.1 eV (6%) either way. Those are all in Si, SiGe, SiC or SiO₂, and no other material's, passivant's or step's energy was checked. For SiO₂ on Si(001) (model 3), the HSE06 barrier for holes from Si into amorphous SiO₂, as a mean over its interfaces, is 0.69 eV (15%) under the median of 4 laboratories' measurements. For SiO₂ on Si(001) (model 3), the HSE06 barrier for electrons from the valence edge of Si into amorphous SiO₂, as a mean over its interfaces, is 0.55 eV (13%) under the median of 2 laboratories' measurements. On SiO₂ on Si(001) (model 3): The disorder of so small a cell leaves a built-in field of about 0.5 V/nm in the film, in HSE06, which shifts its levels with depth."], "members": [{"member": "a dangling bond on Si, backed by three Si, at H110, 0.8 Å into the Si from interface 2, Si(001) under SiO₂", "note": "In HSE06 and r²SCAN H210 starts on Si4 alone, and not midway in a bond. In r²SCAN another route's start, with the reactants placed otherwise, lies 0.06 eV under this one's, so the barrier from there is that much higher. In r²SCAN another route's end, with the products placed otherwise, lies 0.43 eV under this one's, so the barrier from there is that much higher.", "HSE06": 0.88, "HISS": 1.08, "r²SCAN": 0.81}, {"member": "a dangling bond on Si, backed by two Si and one O, at H111, 0.7 Å into the Si from interface 2, Si(001) under SiO₂", "note": "In HSE06 and r²SCAN H210 starts on Si2 alone, and not midway in a bond. In HSE06 the path from the end has to climb at least 0.44 eV out of a well past the top, which is more than its barrier. So no rate is given that way. In HSE06 the path passes a well of at least 0.44 eV, so it is more than one step, and only one of its tops was climbed. In r²SCAN the path passes a well of at least 0.31 eV, so it is more than one step, and only one of its tops was climbed. In r²SCAN another route's end, with the products placed otherwise, lies 0.18 eV under this one's, so the barrier from there is that much higher.", "HSE06": 1.06, "HISS": 1.22, "r²SCAN": 1.0}], "agreement": {"margin": 0.05, "all methods": {"on_each_member's_sign": {"agree": 2, "disagree": 0}, "on_each_pair's_order": {"agree": 1, "disagree": 0}}, "HISS against HSE06": {"on_each_member's_sign": {"agree": 2, "disagree": 0}, "on_each_pair's_order": {"agree": 1, "disagree": 0}, "mean_difference": 0.18, "mean_absolute_difference_as_percent_of_the_mean_size": 18.6, "mean_absolute_difference_in_changes_between_members_as_percent_of_their_mean_size": 22.2}, "r²SCAN against HSE06": {"on_each_member's_sign": {"agree": 2, "disagree": 0}, "on_each_pair's_order": {"agree": 1, "disagree": 0}, "mean_difference": -0.065, "mean_absolute_difference_as_percent_of_the_mean_size": 6.7, "mean_absolute_difference_in_changes_between_members_as_percent_of_their_mean_size": 5.6}}}, {"quantity": "the reverse barrier, in eV", "methods_and_checks": ["Plane-wave PAW DFT, with waves that fade out about a cutoff of 510 eV and end at 561, the one k-point (¼, ¼, ¼) and 0.01 eV of Gaussian smearing. A learned potential proposed each route, and r²SCAN and HSE06 each relaxed its ends and its elastic band, unless a member's note says otherwise. The other hybrids are single points on HSE06's path, and the other functionals on r²SCAN's. Each member has its own lowest route, so the partner atoms can differ, as well as what the series changes. A route has a start and an end. Each is this route's own local minimum, with the reactants or the products side by side, and their lowest form can lie well under it. A site alone was relaxed once from the clean stack's structure, with no search for lower forms. Against 10 measured activation energies of H₂'s reaction with dangling bonds and of the H's loss, with zero-point terms, HSE06 was 0.35 eV off on average (16% of their size). That missed our marks, but beat predicting no change between like cases. The others' mean misses were: HISS 0.36 eV (17%), r²SCAN 0.39 eV (18%). At the Si and Ge of a channel, its barriers counted from H₂ in the gas were on average 0.33 eV too low (21%), and its energies to free an H atom 0.48 eV too high (18%). Some of the measured barriers count from H₂ dissolved in the oxide, which could move that first error by 0.1 eV (6%) either way. Those are all in Si, SiGe, SiC or SiO₂, and no other material's, passivant's or step's energy was checked. For SiO₂ on Si(001) (model 3), the HSE06 barrier for holes from Si into amorphous SiO₂, as a mean over its interfaces, is 0.69 eV (15%) under the median of 4 laboratories' measurements. For SiO₂ on Si(001) (model 3), the HSE06 barrier for electrons from the valence edge of Si into amorphous SiO₂, as a mean over its interfaces, is 0.55 eV (13%) under the median of 2 laboratories' measurements. On SiO₂ on Si(001) (model 3): The disorder of so small a cell leaves a built-in field of about 0.5 V/nm in the film, in HSE06, which shifts its levels with depth."], "members": [{"member": "a dangling bond on Si, backed by three Si, at H110, 0.8 Å into the Si from interface 2, Si(001) under SiO₂", "note": "In HSE06 and r²SCAN H210 starts on Si4 alone, and not midway in a bond. In r²SCAN another route's start, with the reactants placed otherwise, lies 0.06 eV under this one's, so the barrier from there is that much higher. In r²SCAN another route's end, with the products placed otherwise, lies 0.43 eV under this one's, so the barrier from there is that much higher.", "HSE06": 0.49, "HISS": 0.62, "r²SCAN": 0.43}, {"member": "a dangling bond on Si, backed by two Si and one O, at H111, 0.7 Å into the Si from interface 2, Si(001) under SiO₂", "note": "In HSE06 and r²SCAN H210 starts on Si2 alone, and not midway in a bond. In HSE06 the path from the end has to climb at least 0.44 eV out of a well past the top, which is more than its barrier. So no rate is given that way. In HSE06 the path passes a well of at least 0.44 eV, so it is more than one step, and only one of its tops was climbed. In r²SCAN the path passes a well of at least 0.31 eV, so it is more than one step, and only one of its tops was climbed. In r²SCAN another route's end, with the products placed otherwise, lies 0.18 eV under this one's, so the barrier from there is that much higher.", "HSE06": 0.19, "HISS": 0.26, "r²SCAN": 0.14}], "agreement": {"margin": 0.05, "all methods": {"on_each_member's_sign": {"agree": 2, "disagree": 0}, "on_each_pair's_order": {"agree": 1, "disagree": 0}}, "HISS against HSE06": {"on_each_member's_sign": {"agree": 2, "disagree": 0}, "on_each_pair's_order": {"agree": 1, "disagree": 0}, "mean_difference": 0.1, "mean_absolute_difference_as_percent_of_the_mean_size": 29.4, "mean_absolute_difference_in_changes_between_members_as_percent_of_their_mean_size": 20.0}, "r²SCAN against HSE06": {"on_each_member's_sign": {"agree": 2, "disagree": 0}, "on_each_pair's_order": {"agree": 1, "disagree": 0}, "mean_difference": -0.055, "mean_absolute_difference_as_percent_of_the_mean_size": 16.2, "mean_absolute_difference_in_changes_between_members_as_percent_of_their_mean_size": 3.3}}}, {"quantity": "the reaction energy, in eV", "methods_and_checks": ["Plane-wave PAW DFT, with waves that fade out about a cutoff of 510 eV and end at 561, the one k-point (¼, ¼, ¼) and 0.01 eV of Gaussian smearing. A learned potential proposed each route, and r²SCAN and HSE06 each relaxed its ends and its elastic band, unless a member's note says otherwise. The other hybrids are single points on HSE06's path, and the other functionals on r²SCAN's. Each member has its own lowest route, so the partner atoms can differ, as well as what the series changes. A route has a start and an end. Each is this route's own local minimum, with the reactants or the products side by side, and their lowest form can lie well under it. A site alone was relaxed once from the clean stack's structure, with no search for lower forms. Against 10 measured activation energies of H₂'s reaction with dangling bonds and of the H's loss, with zero-point terms, HSE06 was 0.35 eV off on average (16% of their size). That missed our marks, but beat predicting no change between like cases. The others' mean misses were: HISS 0.36 eV (17%), r²SCAN 0.39 eV (18%). At the Si and Ge of a channel, its barriers counted from H₂ in the gas were on average 0.33 eV too low (21%), and its energies to free an H atom 0.48 eV too high (18%). Some of the measured barriers count from H₂ dissolved in the oxide, which could move that first error by 0.1 eV (6%) either way. Those are all in Si, SiGe, SiC or SiO₂, and no other material's, passivant's or step's energy was checked. For SiO₂ on Si(001) (model 3), the HSE06 barrier for holes from Si into amorphous SiO₂, as a mean over its interfaces, is 0.69 eV (15%) under the median of 4 laboratories' measurements. For SiO₂ on Si(001) (model 3), the HSE06 barrier for electrons from the valence edge of Si into amorphous SiO₂, as a mean over its interfaces, is 0.55 eV (13%) under the median of 2 laboratories' measurements. On SiO₂ on Si(001) (model 3): The disorder of so small a cell leaves a built-in field of about 0.5 V/nm in the film, in HSE06, which shifts its levels with depth."], "members": [{"member": "a dangling bond on Si, backed by three Si, at H110, 0.8 Å into the Si from interface 2, Si(001) under SiO₂", "note": "In HSE06 and r²SCAN H210 starts on Si4 alone, and not midway in a bond. In r²SCAN another route's start, with the reactants placed otherwise, lies 0.06 eV under this one's, so the barrier from there is that much higher. In r²SCAN another route's end, with the products placed otherwise, lies 0.43 eV under this one's, so the barrier from there is that much higher.", "HSE06": 0.39, "HISS": 0.46, "r²SCAN": 0.38}, {"member": "a dangling bond on Si, backed by two Si and one O, at H111, 0.7 Å into the Si from interface 2, Si(001) under SiO₂", "note": "In HSE06 and r²SCAN H210 starts on Si2 alone, and not midway in a bond. In HSE06 the path from the end has to climb at least 0.44 eV out of a well past the top, which is more than its barrier. So no rate is given that way. In HSE06 the path passes a well of at least 0.44 eV, so it is more than one step, and only one of its tops was climbed. In r²SCAN the path passes a well of at least 0.31 eV, so it is more than one step, and only one of its tops was climbed. In r²SCAN another route's end, with the products placed otherwise, lies 0.18 eV under this one's, so the barrier from there is that much higher.", "HSE06": 0.87, "HISS": 0.96, "r²SCAN": 0.86}], "agreement": {"margin": 0.05, "all methods": {"on_each_member's_sign": {"agree": 2, "disagree": 0}, "on_each_pair's_order": {"agree": 1, "disagree": 0}}, "HISS against HSE06": {"on_each_member's_sign": {"agree": 2, "disagree": 0}, "on_each_pair's_order": {"agree": 1, "disagree": 0}, "mean_difference": 0.08, "mean_absolute_difference_as_percent_of_the_mean_size": 12.7, "mean_absolute_difference_in_changes_between_members_as_percent_of_their_mean_size": 4.2}, "r²SCAN against HSE06": {"on_each_member's_sign": {"agree": 2, "disagree": 0}, "on_each_pair's_order": {"agree": 1, "disagree": 0}, "mean_difference": -0.01, "mean_absolute_difference_as_percent_of_the_mean_size": 1.6, "mean_absolute_difference_in_changes_between_members_as_percent_of_their_mean_size": 0.0}}}]}